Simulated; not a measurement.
{"formula": "LaC2", "space_group": "I4/mmm", "property": "the formation energy and the cohesive energy", "method": {"name": "the RPA on formation and cohesion, starting from the crystal as relaxed in r²SCAN", "program": "VASP 6.6.1", "as_run": ["VASP calculated the energy by the RPA, with exact exchange, on r²SCAN's orbitals, for the structure that r²SCAN relaxed, and moved no atom."], "by_quantity": ["formation energy: RPA"], "in_general": "Exact exchange plus correlation in the random-phase approximation (RPA), on r²SCAN's orbitals, for the relaxed crystal, its elements and most free atoms, without vibrations. It takes metals and magnets. In our tests it missed 41 measured formation enthalpies by 0.05 eV per atom on average, and r²SCAN by 0.07. Twelve light insulators' cohesive energies were 0.1 to 0.4 eV per atom below the measurements in Goldzak et al. (2022). VASP gives the exchange and correlation energies. In a second check, our DFT code repeats them for the crystal and most elements, but no free atom. Our own scripts combine and extrapolate runs with several cutoffs, k-meshes, boxes and frozen cores.", "caveats": ["The error is judged from the changes with the k-mesh and from tests against a second program. It leaves out the RPA's own error.", "The RPA's orbitals, r²SCAN's and not PBEsol's, were chosen here partly because they matched measured energies and volumes slightly better, in tests that may have included this crystal."]}, "notes": ["VASP calculated the energy by the RPA, with exact exchange, on r²SCAN's orbitals, for the structure that r²SCAN relaxed, and moved no atom.", "The error is judged from the changes with the k-mesh and from tests against a second program. It leaves out the RPA's own error. Between two forms of one formula the elements cancel, which usually leaves an error of 0.01 to 0.025 eV per atom. The calculations went as far as 128 k-points for LaC₂."], "values": {"formation_energy_by_the_RPA_in_eV_per_atom": -0.28, "cohesive_energy_by_the_RPA_in_eV_per_atom": null}, "structure": {"cell": {"a": 3.954, "c": 6.577}, "sites": [["La", "2a", 0, 0, 0], ["C", "4e", 0, 0, 0.4021]], "relaxed_in": "r²SCAN", "starting_structure": "a measured one from the Crystallography Open Database"}, "notes_on_the_results": {"notes": ["Formation energy by the RPA: −0.28 ± 0.03 eV per atom, from double hcp La (space group P6_3/mmc) and graphite (space group P6_3/mmc), whose energies were found beforehand. Solid La and C are as r²SCAN+rVV10 relaxed them.", "r²SCAN itself gives a formation energy of −0.322 eV per atom.", "There is no cohesive energy by the RPA, since this set-up has no energy for a free atom of La. r²SCAN itself gives a cohesive energy of 6.71 eV per atom."], "on_the_method": {"uncertainty_of_the_calculation": {"formation energy": "0.03 eV per atom"}}}, "run_times": {"this_calculation": ["Choice of k-meshes: 1 s on 4 vCPUs (Intel Xeon).", "VASP, r²SCAN ground state (3 atoms, 18×18×18 k-mesh): 2.8 min on 16 vCPUs (Intel Xeon).", "VASP, RPA@r²SCAN total energy with its ground state (3 atoms, 3×3×3 k-mesh, 540 eV cutoff, all bands, 360 eV response cutoff): 8.0 min on 16 vCPUs (AMD EPYC).", "VASP, RPA@r²SCAN total energy at reduced cutoffs with its ground state, 3 runs (3 atoms, 400 eV cutoff, bands to 210 eV, 143 eV response cutoff): from 35 s (3×3×3 k-mesh) to 3.5 min (128 k-points) on 16 vCPUs, summing to 5.8 min.", "Together these used 4.4 vCPU-hours."]}}